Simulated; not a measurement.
{"series": "cyclo[C(CHCH)CHCHCHCHCH]* + O* → cyclo[C(CHC)CHCHCHCHCH]* + OH*, on the clean faces of conductors", "what_changes": "the face", "about": "These values are gathered from the members' own records, and the series may have further members that aren't given here. A pair of members is compared in the methods that have both. The methods disagree on it if two put it in opposite orders, each by more than any stated margin, and it's otherwise too close to tell if one is within that margin. Signs are counted likewise. A percentage is null where the mean size is within the margin. Agreement between methods doesn't show that they're right.", "quantities": [{"quantity": "the reaction's energy, in eV", "methods_and_checks": ["Plane-wave PAW DFT. rev-vdW-DF2 made the structures and vibrations, from starts that learned potentials proposed, and r²SCAN+rVV10, optB88-vdW and RPBE are single points on those structures. optB88-vdW is close kin to rev-vdW-DF2, so their agreement shows little, and RPBE has no dispersion, so it binds large fragments too weakly. A star marks what is adsorbed. Each fragment is alone in its cell on a clean face, where a film that grows is crowded and rough. Energies are electronic, with no zero-point energy unless they say so. Against 9 binding energies of H, O and small molecules on Ru, Rh and Ir, derived from measurements, the mean absolute error was 0.33 eV (29% of the mean size) in rev-vdW-DF2, 0.49 (43%) in r²SCAN+rVV10, 0.33 (29%) in optB88-vdW and 0.29 (25%) in RPBE. In rev-vdW-DF2, all of them were too strong. RPBE's error is mostly that of NH₃ and two alkanes, which it binds too weakly or not at all. In rev-vdW-DF2, 7 differences between them of over 0.2 eV (0.61 on average) were 25% off, and 100% had the right sign. So rev-vdW-DF2 missed our pass mark (0.2 eV and 25%, with differences under 50% off and 85% right in sign). Trends between faces are barely tested. No measured case had a halogen, a precursor or a large ligand, or was on Mo or a compound."], "members": [{"member": "Mo(111)", "rev-vdW-DF2": 0.04, "r²SCAN+rVV10": 0.08, "optB88-vdW": 0.01, "RPBE": -0.26}, {"member": "Ru(0001)", "rev-vdW-DF2": 0.47, "r²SCAN+rVV10": 0.5, "optB88-vdW": 0.48, "RPBE": 0.44}, {"member": "Ru(10-11)", "rev-vdW-DF2": 0.17, "r²SCAN+rVV10": 0.09, "optB88-vdW": 0.28, "RPBE": 0.26}, {"member": "Ru(10-15)", "rev-vdW-DF2": -0.1, "r²SCAN+rVV10": -0.09, "optB88-vdW": -0.05, "RPBE": -0.04}], "agreement": {"margin": 0.05, "all methods but RPBE": {"on_each_member's_sign": {"agree": 2, "disagree": 0, "too_close_to_tell": 2}, "on_each_pair's_order": {"agree": 5, "disagree": 0, "too_close_to_tell": 1}}, "all methods": {"on_each_member's_sign": {"agree": 2, "disagree": 1, "too_close_to_tell": 1}, "on_each_pair's_order": {"agree": 4, "disagree": 1, "too_close_to_tell": 1}}, "r²SCAN+rVV10 against rev-vdW-DF2": {"on_each_member's_sign": {"agree": 3, "disagree": 0, "too_close_to_tell": 1}, "on_each_pair's_order": {"agree": 5, "disagree": 0, "too_close_to_tell": 1}, "mean_difference": 0.0, "mean_absolute_difference_as_percent_of_the_mean_size": 20.5, "mean_absolute_difference_in_changes_between_members_as_percent_of_their_mean_size": 20.7}, "optB88-vdW against rev-vdW-DF2": {"on_each_member's_sign": {"agree": 2, "disagree": 0, "too_close_to_tell": 2}, "on_each_pair's_order": {"agree": 6, "disagree": 0}, "mean_difference": 0.035, "mean_absolute_difference_as_percent_of_the_mean_size": 25.6, "mean_absolute_difference_in_changes_between_members_as_percent_of_their_mean_size": 25.0}, "RPBE against rev-vdW-DF2": {"on_each_member's_sign": {"agree": 2, "disagree": 0, "too_close_to_tell": 2}, "on_each_pair's_order": {"agree": 5, "disagree": 1}, "mean_difference": -0.045, "mean_absolute_difference_as_percent_of_the_mean_size": 61.5, "mean_absolute_difference_in_changes_between_members_as_percent_of_their_mean_size": 68.5}}}, {"quantity": "the barrier, as the rise from the reactants to the highest of them, the top and the products, in eV", "methods_and_checks": ["Plane-wave PAW DFT. rev-vdW-DF2 made the structures and vibrations, from starts that learned potentials proposed, and r²SCAN+rVV10, optB88-vdW and RPBE are single points on those structures. optB88-vdW is close kin to rev-vdW-DF2, so their agreement shows little, and RPBE has no dispersion, so it binds large fragments too weakly. A star marks what is adsorbed. Each fragment is alone in its cell on a clean face, where a film that grows is crowded and rough. Energies are electronic, with no zero-point energy unless they say so. Against 15 barriers of small molecules on Ru, Rh, Ir and NiAl, derived from measurements (three are those of functionals that match molecular beams, one of them RPBE), the mean absolute error was 0.41 eV (46% of the mean size) in rev-vdW-DF2, 0.50 (55%) in r²SCAN+rVV10, 0.35 (39%) in optB88-vdW and 0.16 (18%) in RPBE. On average rev-vdW-DF2 put the 7 from the gas 0.56 eV (77%) too low, the 5 splittings on the surface 0.29 eV (31%) too low and the 3 recombinations 0.28 eV (22%) too high. In rev-vdW-DF2, 29 differences between them of over 0.2 eV (0.87 on average) were 58% off, and 86% had the right sign. So rev-vdW-DF2 missed our pass mark (0.2 eV and 25%, with differences under 50% off and 85% right in sign). RPBE met it. Trends between faces are barely tested. No measured case had a halogen, a precursor or a large ligand, or was on Mo or a silicide."], "members": [{"member": "Mo(111)", "rev-vdW-DF2": 0.64, "r²SCAN+rVV10": 0.68, "optB88-vdW": 0.66, "RPBE": 0.47}, {"member": "Ru(0001)", "rev-vdW-DF2": 1.45, "r²SCAN+rVV10": 1.57, "optB88-vdW": 1.5, "RPBE": 1.48}, {"member": "Ru(10-11)", "rev-vdW-DF2": 1.29, "r²SCAN+rVV10": 1.37, "optB88-vdW": 1.37, "RPBE": 1.37}, {"member": "Ru(10-15)", "rev-vdW-DF2": 1.24, "r²SCAN+rVV10": 1.29, "optB88-vdW": 1.27, "RPBE": 1.37}], "agreement": {"margin": 0.05, "all methods but RPBE": {"on_each_member's_sign": {"agree": 4, "disagree": 0}, "on_each_pair's_order": {"agree": 5, "disagree": 0, "too_close_to_tell": 1}}, "all methods": {"on_each_member's_sign": {"agree": 4, "disagree": 0}, "on_each_pair's_order": {"agree": 5, "disagree": 0, "too_close_to_tell": 1}}, "r²SCAN+rVV10 against rev-vdW-DF2": {"on_each_member's_sign": {"agree": 4, "disagree": 0}, "on_each_pair's_order": {"agree": 5, "disagree": 0, "too_close_to_tell": 1}, "mean_difference": 0.0725, "mean_absolute_difference_as_percent_of_the_mean_size": 6.3, "mean_absolute_difference_in_changes_between_members_as_percent_of_their_mean_size": 10.9}, "optB88-vdW against rev-vdW-DF2": {"on_each_member's_sign": {"agree": 4, "disagree": 0}, "on_each_pair's_order": {"agree": 5, "disagree": 0, "too_close_to_tell": 1}, "mean_difference": 0.045, "mean_absolute_difference_as_percent_of_the_mean_size": 3.9, "mean_absolute_difference_in_changes_between_members_as_percent_of_their_mean_size": 8.1}, "RPBE against rev-vdW-DF2": {"on_each_member's_sign": {"agree": 4, "disagree": 0}, "on_each_pair's_order": {"agree": 5, "disagree": 0, "too_close_to_tell": 1}, "mean_difference": 0.0175, "mean_absolute_difference_as_percent_of_the_mean_size": 8.9, "mean_absolute_difference_in_changes_between_members_as_percent_of_their_mean_size": 38.3}}}]}